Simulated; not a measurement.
{"film": "amorphous Ga–Zn oxide (Ga:Zn = 1:5)", "defect": "one F in place of an O", "method": "Plane-wave PAW DFT in our DFT code, at the one k-point (¼, ¼, ¼) and at the film's own fixed lattice. r²SCAN found the structures, with the middle of a smooth cutoff at 330 eV in the searches and then at 540 eV. HSE06, DD-PBE0 and HISS are single points at those structures, at 510 eV. DD-PBE0 has 1/ε∞ = 0.288 of exact exchange, by the film's calculated ε∞, and HISS is a double range-separated hybrid. An even number of electrons was relaxed without spin, and then tested for a lower magnetic state in r²SCAN, but not in the hybrids. \"HSE06, relaxed\" is no single point, but has each structure converged again in HSE06. At each charge DFT relaxed starting structures about the site. Where a first round of those gave a form of the wanted sort, with an even number of electrons, a learned potential proposed more. The lowest form of that sort was taken, which needn't be the lowest in the cell. Where hops were searched, it then settled, step by step, into any lower minimum that it reaches with its charge kept, either over less than 0.2 eV or, if that minimum is no hop away, by a way no higher than its lowest hop. The film wasn't annealed about it. At +1 it's the ion F⁻ at the chosen O's site, or within 2.5 Å of it. At −1, r²SCAN searched for a form that traps two further electrons on metals, of which one lies within 4.2 Å of that site or of the ion. Where there is none, or the level (+1/−1) lies over the conduction edge, it's a shallow donor as far as this search shows, and any such trap is at most metastable. Its starts had the ion at or beside its site, so that form and level are for an ion that has had no time to diffuse away. Parting into a neutral vacancy and a distant ion is often lower, and is estimated apart, where both were calculated. That adds the vacancy's formation energy to that of the added ion that is its cell's lowest in r²SCAN, with no interaction or barrier. Charge 0 wasn't searched, since all three traps of one electron that we tested gave it to the band in a larger cell. A formation energy has the Fermi level at the same method's conduction edge, counts F from ½F₂ and O from ½O₂ at rest, and has Kumagai and Oba's correction for a charge's images. A level (q/q′) is the Fermi level at which those charges' lowest forms tie. Unless they say otherwise, levels are counted from the same method's conduction edge in the perfect cell, with its atoms at rest, so a positive one is in the band. The valence edge is that cell's highest filled level, and a level under it means that the holes would rather be in the band. Two charges' forms may lie at different places, and what is calculated from both then includes the energy of that move. A site that has no such form, as one that traps nothing, has no value. Two sites that lead to one form count once. Each quantity is over the sites that have it in all the methods shown, if there are at least four, and a method that lacks over a fifth of its sites isn't shown. Any groups are by the metals about the defect's anion, or for a level or a filling about the O that was taken out.", "film's_making": "The film is modelled by 7 cubic, periodic and stoichiometric cells of 150 atoms, with no surface and no hydrogen of their own. A learned potential cooled each from a melt, at 30 K/ps from 1,900 to 700 K, at no pressure. Most compositions were cooled more slowly, but those like this one then tend to crystallise. 1 more of this film's cells was dropped for beginning to crystallise. r²SCAN relaxed the cells to zero pressure, though a cube keeps a shear stress of about 1 GPa, and aged them: it put a vacancy (neutral, and +2) or a proton at each O, or a hydride beside each metal atom, relaxed, undid that and relaxed again, and kept any form that was over 0.04 eV lower with no O–O or metal–metal bond. A wider search can still find lower ones. A sputtered or ALD film isn't made so, and its structure may differ.", "known_errors": {"levels": "At 30 sites of ten such defects in three compositions, r²SCAN's search was repeated with up to twice the starts and other random shakes. Of their 55 forms, 51 kept their energy within 0.05 eV. The other four differed by 0.3 to 0.5 eV (20 to 35% of r²SCAN's mean gap), two each way, so a search can miss a lower form. The two that fell were among the five traps beside F or Cl, so the level (+1/−1) may well be too high, there by 0.15 eV. In cells four times as large, relaxed again in r²SCAN at the lower cutoff and with no new search, 55 formation energies moved by 0.13 eV, and 39 levels by 0.12 (root mean squares; both about 9% of that gap). Those of charged added O, of two holes and of two trapped electrons moved by up to 0.5. At the same structures, 16 r²SCAN levels differed in VASP by 0.04 eV, and 47 formation energies by 0.08 (root mean squares; 3 and 6% of that gap). From each method's conduction edge, 27 two-electron levels of added O, and of N, F or Cl in an O's place, lay on average 0.60 eV higher in r²SCAN than in the RPA with G₀W₀'s edge, and 0.42 higher in HSE06 (20 and 14% of G₀W₀'s gap). DD-PBE0's and HISS's differed from the RPA's by 2 and 4% of it (root mean squares)."}, "lab_check": {"levels": "No energy or level of this defect in an amorphous film was compared with a measurement, so those and their trends with composition are unchecked. In crystals, the enthalpies of making ZnF₂ and GaF₃ from their metals' oxides and F₂, with O₂ given off, were compared with measured ones, at 298 K and with r²SCAN's harmonic modes. HSE06's were 2.5% off (0.05 eV for each F; a root mean square), within our bar of 0.2 eV, r²SCAN's and DD-PBE0's 3%, and HISS's 6%. In crystalline In₂O₃ and ZnO, r²SCAN's search found no form that traps further electrons. That agrees with measured films of In₂O₃ and (Mg,Zn)O, in which F is a shallow donor, though most of their F gives no carrier. HSE06's gap of amorphous InGaZnO₄ is 21% under measured ones, and DD-PBE0's and HISS's are 8 to 9% over."}, "density_g/cm³": 5.27, "sites": "14 in 7 cells, each an O that was chosen at random, apart from its cell's others", "of_which_had_their_hops_searched,_and_so_could_settle_lower": 14, "the level (+1/−1) from the conduction edge, in eV": {"sites": 14, "note": "At 4 of the 14 the trap is shallow in r²SCAN, and a larger cell may not hold it."}, "the Fermi level at which the ion at charge +1 would take two electrons and part into a neutral vacancy and a distant ion, from the conduction edge, in eV": {"sites": 14}, "the energy of filling the same site's vacancy from ½F₂, from charge 0 to +1, with electrons at the conduction edge, in eV": {"sites": 14}, "the energy of filling the same site's vacancy from ½F₂, from charge +2 to +1, with electrons at the conduction edge, in eV": {"sites": 14}}